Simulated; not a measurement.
{"formula": "Rb2Ag(BF4)F2", "space_group": "P1", "property": "spin–orbit splittings at the band edges", "method": {"name": "r²SCAN with spin–orbit coupling", "program": "dft", "known_error": "In our tests on 11 semiconductors with no atom heavier than tellurium, r²SCAN's split-off energies were typically 5% under the measured ones (in Carrier and Wei, arXiv:cond-mat/0403409), while its gaps are usually too narrow, and its spin splittings have had only one test against measurement (Sakano et al., arXiv:1205.3005)."}, "notes": ["The bands, and so the gap, were made self-consistent with spin–orbit coupling, with no atom moved.", "Coordinates of k are in the reciprocal axes of the conventional cell.", "The remaining notes are on the crystal's structure and ground state.", "r²SCAN puts Cu's and Ag's filled d levels too high, so such a compound's gap is typically 1 to 2 eV too narrow, and can close."], "structure": {"cell": {"a": 5.088, "b": 5.557, "c": 6.906, "alpha": 68.96, "beta": 70.57, "gamma": 89.61}, "sites": [["Rb", "1a", 0, 0, 0], ["Rb", "1a", 0.4793, 0.4479, 0.084], ["Ag", "1a", 0.2331, 0.7228, 0.5442], ["B", "1a", 0.6849, 0.1836, 0.5708], ["F", "1a", 0.0725, 0.5506, 0.8935], ["F", "1a", 0.4137, 0.8956, 0.1947], ["F", "1a", 0.4147, 0.2157, 0.5578], ["F", "1a", 0.6882, 0.9243, 0.6996], ["F", "1a", 0.7457, 0.3442, 0.6708], ["F", "1a", 0.8809, 0.25, 0.3562]], "relaxed_in": "r²SCAN", "starting_structure": "a calculated one from the Alexandria database"}, "values": {"r²SCAN_gap_without_the_coupling_eV": 3.71, "r²SCAN_gap_with_the_coupling_eV": 3.67, "valence_top_at": "near k = (0.42, 0.5, 0.25)", "conduction_bottom_at": "Γ", "valence_spin_splitting_meV": 3, "conduction_spin_splitting_meV": 0, "conduction_spin_splitting_coefficient_α_eV_Å": "under 0.05"}, "ground_state": {"method": "r²SCAN", "program": "dft", "energy_above_hull_meV_per_atom": 34, "magnetic_order": "none"}, "notes_on_the_results": {"notes": ["Without the coupling, neither edge is a threefold level that lies clear of the other bands, so no split-off energy is given.", "Spins at the valence edge: the band's two branches lie 3.1 meV apart. The edge is a valley away from the k-points at which time reversal makes them meet, so it has no linear coefficient.", "Spins at the conduction edge: the band's two branches lie within 1 meV of each other. Near Γ they have no splitting that is linear in k, or one with a coefficient under 0.05 eV Å. The fit gives about 0.010, which is too small to be resolved here."]}, "run_times": {"this_property": ["r²SCAN+SOC single point with band energies (10 atoms, 60 k-points, with a search for the band edges over many further k-points): 40 s on 16 vCPUs (Intel Xeon)."]}}